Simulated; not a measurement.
{"formula": "C24H24CuN6O14S2", "space_group": "P-1", "property": "orbital make-up of the electronic states", "method": {"name": "r²SCAN+rVV10, with Löwdin's projections of the states", "program": "our DFT code", "known_error": "In our tests on 61 crystals, our DFT code and VASP agreed within 0.05 eV on a centre and 1 point on a share nine times in ten, but another choice of orbitals often changes a share by 10 to 60% of itself, and typically moves a centre by 0.1 eV, or by 0.3 for an early metal's d and 0.7 for a metal's p."}, "notes": ["Our DFT code projects the states on free atoms' orbitals, made orthogonal by Löwdin's method, and our own script averages over energy, so counts and shares are approximate.", "A shell's centre is the mean energy of the middle 80% of its filled states, over all its element's atoms, and its marks are the means around their 10% and 90% points. Its count includes its share of the bonds, so a formally empty shell has one too.", "Energies are from the valence-band top, and states are counted down to −12 eV. A shell may have gaps between its marks, so its centre is a mean and needn't be a level. Weight in a distant band can pull a mark far out, and the centre too.", "The shares of the highest filled and the lowest empty state are means over any states that are degenerate with them. Those within 0.3 eV can differ, since a flatter band nearby can outweigh that state.", "The rest of the states lies in shells that aren't named, such as most elements' outer s, or in no orbital, as between the atoms. Most metals' empty p shells aren't projected on, so their neighbours' counts and shares take in part of that weight.", "The remaining notes are on the crystal's structure and ground state.", "r²SCAN binds monovalent Cu in oxides too weakly against divalent Cu and the metal, by about 0.1 eV for each Cu atom in our test against measurement. So it makes Cu₂O unstable against CuO and Cu, though the real one is stable.", "Without a U, the gap in r²SCAN+rVV10 of a compound with moments on an open d shell can be several times too narrow.", "r²SCAN+rVV10 can choose the wrong magnetic order, or give one to a crystal that really has none."], "caution": "Some of these results are doubtful; see the notes after them.", "structure": {"cell": {"a": 8.225, "b": 8.733, "c": 11.489, "alpha": 112.67, "beta": 89.15, "gamma": 110.64}, "sites": [["N", "2i", 0.1951, 0.7782, 0.9102], ["N", "2i", 0.1964, 0.9429, 0.9312], ["N", "2i", 0.3579, 0.2072, 0.9053], ["H", "2i", 0.0091, 0.8014, 0.2963], ["H", "2i", 0.0352, 0.3624, 0.0437], ["H", "2i", 0.0759, 0.6018, 0.5985], ["H", "2i", 0.2187, 0.4916, 0.1203], ["H", "2i", 0.268, 0.4991, 0.8649], ["H", "2i", 0.2718, 0.2673, 0.9466], ["H", "2i", 0.2855, 0.4247, 0.3273], ["H", "2i", 0.3191, 0.5013, 0.7142], ["H", "2i", 0.3552, 0.011, 0.6434], ["H", "2i", 0.41, 0.327, 0.4285], ["H", "2i", 0.4487, 0.2629, 0.8577], ["H", "2i", 0.4896, 0.6023, 0.8444], ["Cu", "1a", 0, 0, 0], ["C", "2i", 0.0839, 0.7203, 0.4869], ["C", "2i", 0.1154, 0.9105, 0.3673], ["C", "2i", 0.1438, 0.0898, 0.2368], ["C", "2i", 0.1705, 0.8913, 0.4734], ["C", "2i", 0.1985, 0.0696, 0.3524], ["C", "2i", 0.3109, 0.0285, 0.563], ["C", "2i", 0.3255, 0.7475, 0.8556], ["C", "2i", 0.3298, 0.0419, 0.8928], ["C", "2i", 0.3408, 0.2052, 0.4411], ["C", "2i", 0.3531, 0.5772, 0.8174], ["C", "2i", 0.3985, 0.1848, 0.5456], ["C", "2i", 0.4476, 0.6706, 0.3614], ["O", "2i", 0.0156, 0.4149, 0.6019], ["O", "2i", 0.0419, 0.948, 0.1479], ["O", "2i", 0.1246, 0.7265, 0.5988], ["O", "2i", 0.1585, 0.4121, 0.0346], ["O", "2i", 0.2021, 0.2388, 0.2287], ["O", "2i", 0.3623, 0.5448, 0.4], ["O", "2i", 0.4066, 0.6698, 0.2587], ["S", "2i", 0.4682, 0.9294, 0.8279]], "relaxed_in": "r²SCAN+rVV10", "starting_structure": "a measured one from the Crystallography Open Database"}, "values": {"filled_shells": {"N 2p": {"electrons_per_atom": 3.6, "centre_eV": -5.2, "lower_mark_eV": -10.3, "upper_mark_eV": -0.8}, "H 1s": {"electrons_per_atom": 0.5, "centre_eV": -6.57, "lower_mark_eV": -9.9, "upper_mark_eV": -4.0}, "Cu 3d": {"electrons_per_atom": 9.3, "centre_eV": -2.24, "lower_mark_eV": -4.5, "upper_mark_eV": -0.9}, "C 2p": {"electrons_per_atom": 2.4, "centre_eV": -5.63, "lower_mark_eV": -9.3, "upper_mark_eV": -2.1}, "O 2p": {"electrons_per_atom": 4.6, "centre_eV": -4.36, "lower_mark_eV": -8.3, "upper_mark_eV": -1.8}, "S 3p": {"electrons_per_atom": 3.9, "centre_eV": -3.89, "lower_mark_eV": -8.3, "upper_mark_eV": -1.7}}, "shares_within_0.3_eV_of_the_valence_band_top_percent": {"N 2p": 31, "Cu 3d": 25, "O 2p": 22, "C 2p": 10, "S 3p": 3, "H 1s": 1, "the rest": 8}, "shares_within_0.3_eV_of_the_conduction_band_bottom_percent": {"Cu 3d": 56, "O 2p": 18, "N 2p": 9, "C 2p": 4, "S 3p": 3, "the rest": 10}, "shares_of_the_highest_filled_state_percent": {"Cu 3d": 32, "O 2p": 32, "N 2p": 17, "C 2p": 5, "S 3p": 3, "the rest": 10}, "shares_of_the_lowest_empty_state_percent": {"Cu 3d": 54, "O 2p": 18, "N 2p": 9, "C 2p": 6, "S 3p": 3, "the rest": 10}, "other_spins_edge_below_the_valence_band_top_eV": 0.27, "other_spins_edge_above_the_conduction_band_bottom_eV": 0.38, "top_and_bottom_have_opposite_spins": true}, "ground_state": {"method": "r²SCAN+rVV10", "program": "our DFT code", "energy_above_hull_meV_per_atom": 199, "magnetic_order": "ferromagnetic", "kind_of_order_is_decided_in_this_method": false}, "notes_on_the_results": {"notes": ["What a shell has below the lowest energy that is counted, as in the 2s bands of N, O and F, is left out, so its count can be short. That limit may run through a band here, so the marks and centres of N 2p may depend on it.", "The remaining notes are on the crystal's structure and ground state.", "Its volume ends 5% smaller than in the measured structure from which it began. The calculation leaves out thermal and zero-point expansion.", "The magnetic order is undecided, since the lowest states are too close to rank with confidence. The spins lie 8.2 Å or more apart and hardly couple, so they would be paramagnetic at all but the lowest temperatures."]}, "run_times": {"this_property": ["Our DFT code, r²SCAN+rVV10 single point with density of states (71 atoms, 48 k-points, 336-point k-mesh for the density of states, spin-polarised): 4.9 min on 16 vCPUs (AMD EPYC)."]}}